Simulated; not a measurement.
{"material": "amorphous SiO₂/largely crystalline HfO₂ with an oxide layer of 50% Dy and 50% Ge", "family": "dipole layers between amorphous silica and largely crystalline hafnia", "design": {"dopant": "Ge", "codopant": "Dy", "share": 50}, "added_cations_1e14_per_cm2": {"Dy": 3.63, "Ge": 3.63}, "method": "Learned potentials made this structure. NEP89 quenched the two films, and PET-MAD relaxed them, and then, with every mass set to 25 u, melted the middle of the stack at 5000 K, held it at 3200 K for 4.5 ps, cooled it to 1400 K in 9 ps and then to 100 K, and relaxed it. r²SCAN in our DFT code at 500 eV (PAW, Γ point, dipole correction) then relaxed it for up to 12 steps, towards 0.12 eV/Å. Atoms tagged 0 stayed where the potentials put them, and those tagged 2 moved as one body. The undoped stacks' and crystalline oxides' values were calculated beforehand in our DFT code, with the same PAW files. A threshold shift is the vacuum step of a blank, which is the same stack with a layer of HfO₂, less this stack's. The learned potential is poor for open 4f shells, so it melted Y in place of Dy, and only the DFT relaxation tells the two apart. There Dy is trivalent, with its 4f electrons held in the core, so their levels are left out of the gap.", "check_against_measurements": "This method missed its check: for six elements, differences between mean shifts were 0.32 V off, where 0.25 was allowed and predicting no change gives 0.44. That supports a large change's direction, and not its size. The other quantities are unchecked. Measured with Dy alone, in other stacks: about −0.25 V from a 1 nm cap, of which an unknown share reached the interface (Van Elshocht et al., Journal of Vacuum Science and Technology B 27, 209, 2009). No measured shift was compared for Ge.", "limits": "There is no silicon channel, gate metal or fixed charge, and the layer was put at the interface by hand. The potentials have no explicit long-range electrostatics. PET-MAD's energies favour large dipoles more than r²SCAN's do, so it probably exaggerates differences between layers. The slab's free faces can set its gap. The melt's height is fixed by an assumed volume for each oxide, which the added thickness mostly repeats.", "note": "This is one small glass. Its step scatters from glass to glass by 0.6 to 1.2 V, depending on the layer, so only the mean of many is a prediction. A state's shares are as our DFT code divides it among the atoms, and another division would give other shares.", "caution": "Some of these results are doubtful; see the notes after them.", "zero_of_the_shifts": "The blank only adds HfO₂ to HfO₂, which should shift nothing, yet its vacuum step lies 0.26 ± 0.05 V from that of the stack with no layer, for an unknown cause. So the zero of these shifts is unsure by about that much, and those from the blank were mostly more negative than the measured ones. This layer's mean shift is negative from the blank and positive from the stack with no layer, so the calculation doesn't show which way it moves a threshold.", "threshold_shift_of_all_cells_V": {"mean": -0.188, "standard_error": 0.068, "cells": 127, "mean_from_the_stack_with_no_layer": 0.074}, "r2SCAN": {"vacuum_step_hafnia_less_silica_eV": -0.23, "slab_gap_eV": 3.303, "highest_filled_state_shares": {"Si": 0.0, "O": 0.94, "Hf": 0.04, "Dy": 0.01, "Ge": 0.0}, "lowest_empty_state_shares": {"Si": 0.08, "O": 0.6, "Hf": 0.01, "Dy": 0.02, "Ge": 0.29}, "threshold_shift_V": -1.189, "largest_force_left_eV_per_angstrom": 0.088, "dopants": {"Dy": {"effective_coordination_number": 5.27, "oxygen_bond_angstrom": 2.263, "share_of_its_oxygens_on_Si": 0.19, "share_of_its_oxygens_on_Hf": 0.56}, "Ge": {"effective_coordination_number": 3.72, "oxygen_bond_angstrom": 1.752, "share_of_its_oxygens_on_Si": 0.23, "share_of_its_oxygens_on_Hf": 0.31}}, "Si_O_Si_bridges": 45, "oxygens_on_one_Si": 6, "O_O_bonds": 0}, "structure_from_the_learned_potentials": {"cell_angstrom": [10.5, 10.5, 29.0], "elements": "Si O O Si Si Si Si O O Si Si O Si O O O O O O Si O O Si O O O O Si O Si O Si O O O O O O Si O O O Si O Si O Si Si O Si O Si Si O O Si O O O O O O O Si O Si O O O O O O O O O Hf Hf Hf O O O Hf O Hf O Hf O Hf Hf Hf O O O Hf O O Hf Hf O O Hf Hf O O O Hf O O Hf O O Hf O O O O O Hf Hf O O Hf O O Hf O O Hf Hf O O O O O O O O O O O Hf O O O O Dy O O O Ge Ge Dy O O O O Ge O Ge O O O O O Dy Dy", "tags": "0001100000110101011101100110010111110111010011111000110111100100101010101212122222122221221121121121212111221112112121221122122221112112112111221111111111111111111111", "positions_angstrom": [[0.76, 0.581, 5.803], [4.452, 4.374, 7.969], [8.65, 3.185, 6.692], [6.257, 4.935, 12.693], [10.068, 4.864, 10.352], [4.683, 7.5, 6.502], [5.706, 1.906, 5.896], [0.191, 9.733, 6.51], [2.17, 0.05, 5.151], [8.631, 1.666, 6.103], [6.241, 7.083, 10.51], [4.645, 7.135, 10.251], [9.533, 9.768, 7.652], [7.6, 8.583, 19.703], [4.379, 6.017, 5.89], [10.228, 6.495, 10.492], [1.183, 1.844, 6.728], [2.153, 2.218, 11.84], [1.025, 4.358, 10.934], [6.724, 1.709, 12.748], [5.341, 3.475, 5.631], [5.717, 10.137, 9.213], [9.501, 2.546, 11.99], [3.704, 10.429, 7.406], [3.813, 7.754, 7.858], [4.081, 0.971, 12.14], [9.051, 3.942, 11.267], [9.352, 4.511, 7.296], [2.787, 3.875, 5.992], [3.666, 5.181, 14.021], [4.206, 8.718, 5.512], [1.448, 3.668, 12.33], [10.452, 10.118, 8.942], [8.349, 2.073, 15.904], [8.331, 1.921, 12.846], [1.824, 9.869, 13.223], [7.197, 1.58, 5.353], [6.552, 8.55, 11.175], [3.285, 4.246, 9.092], [6.719, 5.812, 11.398], [8.646, 0.603, 7.346], [3.847, 3.571, 10.493], [1.56, 3.396, 6.94], [2.054, 3.38, 8.485], [3.305, 7.223, 9.353], [4.736, 5.498, 12.867], [0.688, 7.71, 11.11], [3.583, 2.02, 10.961], [2.055, 7.938, 10.188], [7.62, 7.162, 7.651], [9.89, 1.242, 5.11], [4.726, 0.668, 8.436], [6.694, 10.024, 10.504], [6.112, 3.248, 12.581], [8.622, 8.436, 7.648], [9.789, 10.365, 10.384], [7.104, 6.896, 9.153], [3.732, 1.262, 9.566], [7.182, 5.143, 13.975], [9.582, 4.357, 8.892], [0.354, 4.46, 6.661], [10.359, 9.118, 11.235], [4.675, 0.869, 5.176], [4.265, 4.461, 6.345], [10.054, 1.344, 11.013], [3.661, 10.243, 5.78], [2.708, 5.728, 9.262], [8.454, 5.859, 7.067], [0.888, 7.434, 12.719], [5.608, 1.663, 7.513], [6.429, 0.813, 11.437], [6.298, 7.531, 6.764], [2.288, 5.308, 19.709], [6.554, 1.581, 23.888], [10.341, 6.846, 18.271], [5.116, 1.58, 22.362], [6.026, 1.459, 18.403], [10.371, 5.075, 22.358], [6.228, 10.329, 22.075], [8.998, 5.074, 23.826], [3.702, 6.835, 21.883], [10.366, 1.579, 22.359], [9.849, 3.317, 18.24], [5.113, 8.581, 22.368], [3.7, 10.333, 21.88], [7.701, 10.328, 23.46], [8.96, 3.32, 21.875], [3.64, 6.948, 19.73], [7.704, 6.827, 23.46], [7.704, 3.324, 23.458], [9.57, 9.407, 14.322], [2.318, 4.577, 13.286], [3.742, 8.585, 23.84], [0.771, 4.993, 18.461], [1.022, 7.965, 15.506], [8.954, 6.83, 21.875], [3.516, 10.293, 19.748], [8.685, 10.323, 19.707], [1.302, 8.58, 23.887], [10.076, 5.036, 20.182], [2.451, 6.83, 23.464], [8.509, 3.273, 19.819], [6.237, 3.328, 22.067], [10.075, 1.551, 20.181], [7.091, 3.242, 18.311], [3.379, 3.405, 19.812], [0.987, 3.327, 22.067], [6.559, 5.076, 23.888], [0.855, 1.448, 18.575], [7.017, 8.47, 16.177], [4.924, 10.119, 18.286], [2.453, 3.327, 23.461], [7.554, 5.09, 20.017], [10.105, 8.577, 20.206], [0.98, 6.829, 22.074], [2.296, 8.554, 19.995], [0.978, 10.33, 22.074], [8.791, 6.792, 19.723], [2.449, 10.331, 23.464], [8.994, 8.579, 23.83], [4.826, 8.575, 20.291], [6.322, 8.559, 18.098], [3.744, 1.58, 23.836], [3.709, 3.326, 21.879], [6.096, 5.088, 18.499], [6.229, 6.83, 22.076], [1.307, 5.077, 23.887], [10.365, 8.58, 22.36], [5.12, 5.077, 22.363], [9.421, 4.709, 15.992], [7.535, 1.466, 20.014], [5.035, 6.917, 18.262], [8.95, 10.33, 21.873], [4.799, 5.14, 20.261], [2.094, 10.362, 18.169], [6.554, 8.579, 23.89], [1.914, 3.222, 18.351], [7.425, 0.005, 17.873], [1.301, 1.583, 23.889], [2.45, 7.439, 17.715], [0.91, 8.661, 18.558], [4.447, 3.732, 18.191], [3.748, 5.078, 23.832], [8.994, 1.574, 23.833], [10.072, 10.25, 18.203], [7.879, 6.3, 15.834], [5.207, 1.881, 16.625], [8.227, 10.171, 10.073], [2.331, 1.525, 20.034], [2.711, 0.836, 13.278], [9.707, 3.053, 16.391], [7.948, 10.384, 15.521], [3.324, 6.563, 14.811], [4.816, 1.635, 20.089], [2.794, 1.642, 14.71], [4.254, 4.045, 14.978], [2.17, 6.748, 16.116], [7.61, 6.667, 18.059], [0.612, 8.729, 13.941], [6.348, 5.052, 16.498], [6.415, 1.054, 14.171], [0.156, 3.017, 13.049], [0.657, 2.059, 16.454], [1.722, 5.115, 16.563], [3.107, 2.914, 16.42], [6.382, 3.202, 15.398]]}, "structure_after_r2SCAN": {"cell_angstrom": [10.5, 10.5, 29.0], "elements": "Si O O Si Si Si Si O O Si Si O Si O O O O O O Si O O Si O O O O Si O Si O Si O O O O O O Si O O O Si O Si O Si Si O Si O Si Si O O Si O O O O O O O Si O Si O O O O O O O O O Hf Hf Hf O O O Hf O Hf O Hf O Hf Hf Hf O O O Hf O O Hf Hf O O Hf Hf O O O Hf O O Hf O O Hf O O O O O Hf Hf O O Hf O O Hf O O Hf Hf O O O O O O O O O O O Hf O O O O Dy O O O Ge Ge Dy O O O O Ge O Ge O O O O O Dy Dy", "tags": "0001100000110101011101100110010111110111010011111000110111100100101010101212122222122221221121121121212111221112112121221122122221112112112111221111111111111111111111", "positions_angstrom": [[0.76, 0.581, 5.803], [4.452, 4.374, 7.969], [8.65, 3.185, 6.692], [6.205, 4.915, 12.632], [10.05, 4.869, 10.353], [4.683, 7.5, 6.502], [5.706, 1.906, 5.896], [0.191, 9.733, 6.51], [2.17, 0.05, 5.151], [8.631, 1.666, 6.103], [6.226, 7.088, 10.497], [4.63, 7.15, 10.24], [9.533, 9.768, 7.652], [7.501, 8.683, 19.59], [4.379, 6.017, 5.89], [10.204, 6.499, 10.476], [1.183, 1.844, 6.728], [2.148, 2.239, 11.808], [1.007, 4.361, 10.913], [6.685, 1.731, 12.727], [5.341, 3.475, 5.631], [5.711, 10.128, 9.202], [9.475, 2.552, 11.983], [3.704, 10.429, 7.406], [3.813, 7.754, 7.858], [4.088, 1.002, 12.129], [9.032, 3.954, 11.264], [9.352, 4.511, 7.296], [2.787, 3.875, 5.992], [3.636, 5.22, 13.959], [4.206, 8.718, 5.512], [1.427, 3.667, 12.309], [10.446, 10.134, 8.935], [8.318, 2.146, 15.828], [8.293, 1.943, 12.828], [1.826, 9.867, 13.124], [7.197, 1.58, 5.353], [6.548, 8.545, 11.172], [3.28, 4.255, 9.089], [6.696, 5.8, 11.351], [8.646, 0.603, 7.346], [3.849, 3.598, 10.485], [1.56, 3.396, 6.94], [2.054, 3.38, 8.485], [3.29, 7.231, 9.348], [4.693, 5.51, 12.784], [0.665, 7.712, 11.096], [3.585, 2.049, 10.958], [2.031, 7.941, 10.166], [7.62, 7.162, 7.651], [9.89, 1.242, 5.11], [4.726, 0.668, 8.436], [6.688, 10.017, 10.497], [6.058, 3.244, 12.459], [8.622, 8.436, 7.648], [9.772, 10.371, 10.375], [7.095, 6.907, 9.143], [3.753, 1.288, 9.562], [7.118, 5.116, 13.917], [9.582, 4.357, 8.892], [0.354, 4.46, 6.661], [10.334, 9.116, 11.212], [4.675, 0.869, 5.176], [4.265, 4.461, 6.345], [10.025, 1.349, 11.002], [3.661, 10.243, 5.78], [2.699, 5.736, 9.239], [8.454, 5.859, 7.067], [0.858, 7.44, 12.699], [5.608, 1.663, 7.513], [6.429, 0.793, 11.434], [6.298, 7.531, 6.764], [2.188, 5.422, 19.62], [6.433, 1.691, 23.772], [10.259, 6.949, 18.151], [4.995, 1.69, 22.246], [5.943, 1.517, 18.322], [10.251, 5.185, 22.242], [6.107, 10.438, 21.959], [8.878, 5.184, 23.71], [3.582, 6.945, 21.767], [10.245, 1.689, 22.243], [9.757, 3.427, 18.122], [4.993, 8.691, 22.252], [3.58, 10.443, 21.764], [7.58, 10.438, 23.344], [8.84, 3.429, 21.759], [3.54, 7.057, 19.623], [7.583, 6.937, 23.344], [7.584, 3.434, 23.342], [9.554, 9.464, 14.249], [2.279, 4.606, 13.249], [3.622, 8.695, 23.724], [0.689, 5.096, 18.371], [1.032, 8.065, 15.454], [8.833, 6.939, 21.76], [3.414, 10.386, 19.636], [8.6, 10.42, 19.59], [1.181, 8.69, 23.771], [9.972, 5.138, 20.06], [2.33, 6.939, 23.349], [8.407, 3.376, 19.694], [6.116, 3.438, 21.951], [9.972, 1.659, 20.054], [6.989, 3.34, 18.153], [3.293, 3.521, 19.7], [0.867, 3.437, 21.951], [6.439, 5.186, 23.772], [0.775, 1.545, 18.473], [6.958, 8.552, 16.058], [4.852, 10.203, 18.198], [2.332, 3.437, 23.345], [7.456, 5.189, 19.893], [10.001, 8.69, 20.076], [0.86, 6.939, 21.958], [2.185, 8.66, 19.886], [0.858, 10.44, 21.958], [8.703, 6.899, 19.604], [2.328, 10.44, 23.348], [8.874, 8.689, 23.714], [4.712, 8.678, 20.179], [6.246, 8.644, 17.977], [3.623, 1.69, 23.72], [3.589, 3.436, 21.763], [5.993, 5.2, 18.396], [6.108, 6.94, 21.96], [1.187, 5.187, 23.771], [10.244, 8.69, 22.244], [5.0, 5.187, 22.247], [9.337, 4.804, 15.868], [7.439, 1.566, 19.89], [4.956, 7.027, 18.162], [8.83, 10.44, 21.757], [4.701, 5.246, 20.145], [2.017, 10.456, 18.052], [6.434, 8.688, 23.774], [1.814, 3.335, 18.278], [7.354, 0.085, 17.752], [1.181, 1.693, 23.773], [2.398, 7.514, 17.637], [0.824, 8.76, 18.439], [4.333, 3.888, 18.065], [3.627, 5.188, 23.716], [8.874, 1.684, 23.717], [9.988, 10.348, 18.075], [7.8, 6.395, 15.719], [5.085, 1.969, 16.574], [8.215, 10.162, 10.045], [2.235, 1.62, 19.92], [2.724, 0.821, 13.265], [9.658, 3.159, 16.284], [7.925, 10.451, 15.452], [3.312, 6.614, 14.736], [4.717, 1.754, 19.968], [2.75, 1.634, 14.687], [4.223, 4.076, 14.898], [2.154, 6.814, 16.037], [7.532, 6.772, 17.941], [0.591, 8.771, 13.885], [6.234, 5.208, 16.388], [6.374, 1.1, 14.155], [0.141, 3.011, 13.029], [0.621, 2.188, 16.353], [1.666, 5.193, 16.461], [3.022, 3.005, 16.345], [6.351, 3.282, 15.446]]}, "notes_on_the_results": {"known_limit": "Where our DFT code holds a lanthanide's 4f shell in the core, it uses pslibrary's PAW files with an added f projector. That projector was set by agreement with VASP, so a repeat in VASP isn't wholly independent. "}, "run_times": ["melt and quench of 2 cells with the learned potential PET-MAD, 64 runs (166 atoms): 1,964 to 5,375 s each on 4 vCPUs (AMD EPYC, Intel Xeon).", "r²SCAN relaxation in our DFT code, 128 runs (166 atoms): 105 to 1,311 s each on 16 vCPUs (AMD EPYC, Intel Xeon).", "HSE06 single point in our DFT code, 4 runs (166 atoms): 472 to 553 s each on 16 vCPUs (AMD EPYC)."]}